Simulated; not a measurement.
{"material": "Mg(0001) on LiTaO₃(10−10) (lithium niobate structure)", "family": "metal films on ceramics with which they would react", "design": {"metal": "Mg(0001)", "substrate": "LiTaO3(10-10)"}, "interface": "Mg(0001) on LiTaO₃(10−10) (lithium niobate structure)", "metal_structure": "hcp", "model": "A clean film on a clean face, at 0 K. It is strained to a common cell with at least six of its atoms to a layer, and never to a smaller one or a multiple of that, even where the two lattices match, so it usually meets the face at many different sites. The work of adhesion is the work to part them, or twice the metal's surface energy if that is less. The contact angle follows from it by the Young–Dupré equation.", "method": "r²SCAN+rVV10 with PAW at 450 eV, in the DFT code. The learned potential PET-MAD searched for the face's reconstruction and the film's placing, and DFT relaxed the lowest that it found, with the ceramic's lower half held and the film's outer layers rigid. There is no dipole correction. Each material's crystal and surface energy, and an insulator's band edges, were calculated once beforehand, and aren't among this design's timed runs.", "check_against_measurements": {"summary": "This method failed its check. On 45 pairs that would react, changes in the work of adhesion were 1.3 J/m² from those of liquid drops, mostly read at second hand, where 0.45 was allowed and predicting none gives 0.94. Under half of the large changes had the right sign. The drops' works were divided by 0.78, for temperature. A real drop lies on the products of its reaction, while this film lies on the unreacted crystal. The angle was not scored, and the height and any barrier are unchecked.", "properties": {}}, "warnings": ["To fit the cell, the film is strained by over 7% in one direction, far more than a thick film would hold. The work to part is that strained film's, while the metal's surface energy, which sets the contact angle and caps the work of adhesion, is the unstrained one.", "A barrier below about 1 eV may be no barrier at all, since r²SCAN's Fermi level stops near its own conduction edge, which lies up to 0.8 eV below HSE06's.", "There is no Hubbard U, and no spin unless the metal is a magnet, so electrons that pass to the oxide's cations are poorly described."], "work_of_adhesion_J_per_m2": 1.11, "work_to_part_J_per_m2": 1.11, "work_to_part_before_sides_relax_J_per_m2": 2.1, "work_to_part_by_PET_MAD_J_per_m2": 0.99, "given_back_as_sides_relax_J_per_m2": {"film": 0.19, "ceramic": 0.8}, "contact_angle_degrees": 48, "metal_surface_energy_J_per_m2": 0.66, "ceramic_surface_energy_mean_of_both_faces_J_per_m2": 1.66, "first_layer_above_highest_ceramic_atom_angstrom": 1.5, "first_layer_to_nearest_ceramic_atom": {"Mg–O": {"least_angstrom": 1.97, "mean_angstrom": 2.49, "film_atoms": 8, "film_atoms_near_the_least": 4, "near_means_within_angstrom": 0.35}, "Mg–Li": {"least_angstrom": 3.01, "mean_angstrom": 3.27, "film_atoms": 8, "film_atoms_near_the_least": 6, "near_means_within_angstrom": 0.35}, "Mg–Ta": {"least_angstrom": 2.96, "mean_angstrom": 3.29, "film_atoms": 8, "film_atoms_near_the_least": 4, "near_means_within_angstrom": 0.35}}, "in_the_top_angstrom_of_a_cell_of_the_bare_face": "4 O and 2 Li", "area_angstrom2": 70.4, "film_principal_strains": [0.0807, -0.0723], "angle_as_laid_between_film_shortest_in_plane_bond_and_face_shortest_repeat_degrees": 33.9, "k_mesh": [5, 2, 1], "electron_barrier_with_HSE06_edges_eV": 0.63, "ceramic_HSE06_gap_on_its_mesh_eV": 5.48, "barrier_range_over_the_middle_atoms_eV": 0.75, "barrier_definition": "The bulk's HSE06 conduction edge, lined up on the electrostatic potential at the slab's middle atoms, less the slab's r²SCAN+rVV10 Fermi level. The range is the span of those atoms' line-ups. That span is between single sites of a thin, relaxed slab, and isn't the mean's error. In 173 test designs the innermost atoms alone moved the mean by at most about 0.25 eV.", "bulk_HSE06_and_r2SCAN_edges_seconds_on_16_CPUs": 25, "crystals": ["LiTaO₃ is indexed in R3c, with a = 5.116 Å, c = 13.763 Å, as DFT relaxed it. It started from the Crystallography Open Database's entry 2101846, which PET-MAD relaxed first."], "structure_relaxed_by_PET_MAD": {"cell_angstrom": [[-1.782, 4.795, 0.0], [-12.901, -4.795, 0.0], [0.0, 0.0, 29.393]], "elements": ["O", "O", "O", "O", "Li", "Li", "Ta", "Ta", "O", "O", "O", "O", "O", "O", "Li", "Li", "Ta", "Ta", "O", "O", "O", "O", "O", "O", "Li", "Li", "Ta", "Ta", "O", "O", "O", "O", "O", "O", "Li", "Li", "Ta", "Ta", "O", "O", "O", "O", "O", "O", "Li", "Li", "Ta", "Ta", "O", "O", "O", "O", "O", "O", "Li", "Li", "Ta", "Ta", "O", "O", "Mg", "Mg", "Mg", "Mg", "Mg", "Mg", "Mg", "Mg", "Mg", "Mg", "Mg", "Mg", "Mg", "Mg", "Mg", "Mg", "Mg", "Mg", "Mg", "Mg", "Mg", "Mg", "Mg", "Mg", "Mg", "Mg", "Mg", "Mg", "Mg", "Mg", "Mg", "Mg"], "positions_angstrom": [[-14.288, -0.324, 5.5], [-6.363, -1.895, 5.5], [-5.072, 1.772, 6.428], [-10.917, -2.257, 6.429], [-4.537, -1.643, 6.149], [-12.741, 0.679, 6.149], [-8.908, 1.935, 6.781], [-0.813, -0.092, 6.781], [-9.426, 0.166, 6.499], [-2.361, 0.91, 6.499], [-8.408, -1.944, 7.792], [-2.968, 3.173, 7.793], [-12.737, -3.861, 8.012], [-7.499, 1.798, 8.012], [-1.18, 2.362, 8.211], [-7.583, -0.162, 8.21], [-3.961, 1.321, 7.727], [-10.369, -1.19, 7.727], [-4.291, -0.567, 7.999], [-11.852, 0.025, 8.0], [-5.011, 1.967, 9.244], [-10.742, -2.364, 9.244], [-9.138, 0.026, 9.415], [-2.234, 1.204, 9.415], [-8.635, -3.21, 9.463], [-2.185, -0.812, 9.463], [-13.212, 0.546, 9.463], [-4.98, -1.851, 9.463], [-13.529, -1.327, 9.662], [-6.443, -0.639, 9.662], [-12.694, -3.651, 10.836], [-7.332, 1.666, 10.836], [-3.973, -0.813, 10.84], [-11.769, 0.42, 10.838], [-5.014, 0.861, 10.782], [-11.47, -1.532, 10.781], [-8.044, -0.237, 10.861], [-1.579, 2.121, 10.861], [-8.368, -2.142, 11.116], [-3.076, 3.342, 11.111], [-9.32, 0.253, 12.247], [-2.22, 0.911, 12.249], [-13.683, -1.644, 12.611], [-6.768, -0.493, 12.616], [-1.846, 4.802, 12.56], [-6.511, -2.432, 12.525], [-4.513, 3.809, 12.439], [-9.163, -3.436, 12.438], [-4.897, 1.831, 12.63], [-10.738, -2.185, 12.631], [-4.219, -0.708, 13.707], [-11.892, 0.178, 13.704], [-8.207, -2.539, 13.816], [-3.206, 3.746, 13.82], [-8.518, -0.685, 13.734], [-2.221, 2.143, 13.74], [-12.198, -1.774, 13.734], [-5.724, 0.569, 13.738], [-12.69, -3.428, 14.615], [-7.165, 1.499, 14.64], [-9.107, 1.98, 15.539], [-8.579, 5.007, 16.47], [-12.618, 0.673, 15.582], [-11.87, 3.703, 16.424], [-15.624, -0.265, 15.546], [-15.022, 2.592, 16.466], [-19.117, -1.552, 15.59], [-18.358, 1.435, 16.434], [-10.942, 1.366, 18.369], [-10.239, 4.379, 18.879], [-14.162, 0.205, 18.529], [-13.431, 3.191, 18.931], [-17.407, -0.984, 18.384], [-16.691, 2.006, 18.883], [-7.712, 2.59, 18.537], [-19.892, 0.818, 18.93], [-9.473, 2.366, 21.331], [-8.751, 5.363, 21.331], [-12.698, 1.167, 21.331], [-11.976, 4.164, 21.331], [-15.923, -0.032, 21.331], [-15.202, 2.965, 21.331], [-19.148, -1.23, 21.331], [-18.427, 1.766, 21.331], [-11.382, 2.566, 23.893], [-10.661, 5.563, 23.893], [-14.608, 1.367, 23.893], [-13.886, 4.364, 23.893], [-17.833, 0.168, 23.893], [-17.111, 3.165, 23.893], [-8.157, 3.764, 23.893], [-20.336, 1.966, 23.893]]}, "structure_relaxed_by_DFT": {"cell_angstrom": [[-1.782, 4.795, 0.0], [-12.901, -4.795, 0.0], [0.0, 0.0, 29.393]], "elements": ["O", "O", "O", "O", "Li", "Li", "Ta", "Ta", "O", "O", "O", "O", "O", "O", "Li", "Li", "Ta", "Ta", "O", "O", "O", "O", "O", "O", "Li", "Li", "Ta", "Ta", "O", "O", "O", "O", "O", "O", "Li", "Li", "Ta", "Ta", "O", "O", "O", "O", "O", "O", "Li", "Li", "Ta", "Ta", "O", "O", "O", "O", "O", "O", "Li", "Li", "Ta", "Ta", "O", "O", "Mg", "Mg", "Mg", "Mg", "Mg", "Mg", "Mg", "Mg", "Mg", "Mg", "Mg", "Mg", "Mg", "Mg", "Mg", "Mg", "Mg", "Mg", "Mg", "Mg", "Mg", "Mg", "Mg", "Mg", "Mg", "Mg", "Mg", "Mg", "Mg", "Mg", "Mg", "Mg"], "positions_angstrom": [[-14.288, -0.324, 5.5], [-6.363, -1.895, 5.5], [-5.072, 1.772, 6.428], [-10.917, -2.257, 6.429], [-4.537, -1.643, 6.149], [-12.741, 0.679, 6.149], [-8.908, 1.935, 6.781], [-0.813, -0.092, 6.781], [-9.426, 0.166, 6.499], [-2.361, 0.91, 6.499], [-8.408, -1.944, 7.792], [-2.968, 3.173, 7.793], [-12.737, -3.861, 8.012], [-7.499, 1.798, 8.012], [-1.18, 2.362, 8.211], [-7.583, -0.162, 8.21], [-3.961, 1.321, 7.727], [-10.369, -1.19, 7.727], [-4.291, -0.567, 7.999], [-11.852, 0.025, 8.0], [-5.011, 1.967, 9.244], [-10.742, -2.364, 9.244], [-9.138, 0.026, 9.415], [-2.234, 1.204, 9.415], [-8.635, -3.21, 9.463], [-2.185, -0.812, 9.463], [-13.212, 0.546, 9.463], [-4.98, -1.851, 9.463], [-13.529, -1.327, 9.662], [-6.443, -0.639, 9.662], [-12.684, -3.636, 10.809], [-7.31, 1.664, 10.813], [-3.967, -0.79, 10.786], [-11.756, 0.408, 10.79], [-5.042, 0.847, 10.78], [-11.493, -1.532, 10.78], [-8.054, -0.258, 10.885], [-1.601, 2.131, 10.884], [-8.381, -2.148, 11.072], [-3.08, 3.353, 11.074], [-9.32, 0.265, 12.229], [-2.221, 0.914, 12.229], [-13.698, -1.629, 12.572], [-6.772, -0.511, 12.577], [-1.872, 4.793, 12.6], [-6.502, -2.454, 12.641], [-4.544, 3.782, 12.436], [-9.203, -3.424, 12.436], [-4.883, 1.834, 12.568], [-10.736, -2.172, 12.57], [-4.228, -0.672, 13.657], [-11.871, 0.156, 13.664], [-8.222, -2.55, 13.784], [-3.231, 3.764, 13.785], [-8.569, -0.696, 13.743], [-2.274, 2.142, 13.74], [-12.219, -1.831, 13.716], [-5.785, 0.612, 13.718], [-12.649, -3.525, 14.466], [-7.219, 1.611, 14.48], [-9.215, 1.993, 15.567], [-8.651, 4.99, 16.441], [-12.651, 0.646, 15.537], [-11.94, 3.697, 16.363], [-15.687, -0.284, 15.549], [-15.109, 2.628, 16.461], [-19.186, -1.516, 15.54], [-18.436, 1.448, 16.361], [-11.018, 1.375, 18.391], [-10.303, 4.373, 18.856], [-14.227, 0.233, 18.527], [-13.492, 3.216, 18.907], [-17.48, -0.966, 18.385], [-16.772, 2.025, 18.86], [-7.772, 2.599, 18.539], [-19.949, 0.819, 18.901], [-9.492, 2.281, 21.265], [-8.771, 5.278, 21.265], [-12.718, 1.082, 21.265], [-11.996, 4.079, 21.265], [-15.943, -0.117, 21.265], [-15.221, 2.88, 21.265], [-19.168, -1.316, 21.265], [-18.446, 1.681, 21.265], [-11.402, 2.48, 23.828], [-10.68, 5.478, 23.828], [-14.627, 1.282, 23.828], [-13.906, 4.279, 23.828], [-17.852, 0.083, 23.828], [-17.131, 3.08, 23.828], [-8.177, 3.679, 23.828], [-20.356, 1.881, 23.828]]}, "notes_on_the_results": {"warnings": ["By PET-MAD's energies of known phases, these two would react, by 0.42 eV an atom. This is their contact before any new phase has grown."]}, "run_times": ["search of a film's placings with PET-MAD (92 atoms): 92 s on 16 vCPUs (AMD EPYC).", "r²SCAN+rVV10 relaxation of a slab, 5 runs (32 to 92 atoms): 32 to 578 s each on 16 vCPUs (Intel Xeon).", "r²SCAN+rVV10 levels of a slab (92 atoms): 61 s on 16 vCPUs (Intel Xeon)."]}